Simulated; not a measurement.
{"formula": "La2MnPd4Ge3", "space_group": "P-4m2", "property": "magnetic moments under pressure", "method": {"name": "r²SCAN, from cells of slightly less and more volume with the shape and atoms relaxed, at 0 K", "program": "dft", "known_error": "In our tests of r²SCAN on three strongly magnetic metals, the net moment's fall with pressure was within 12% of the measured one in two of them, but three times too small in YFe₂, and in 29 crystals whose d ln m/d ln V was 1 or more, another meta-GGA found no magnetic order in half, and typically differed by a factor of two in the rest."}, "notes": ["The remaining notes are on the crystal's structure and ground state.", "r²SCAN can give a metal moments that are too large, or that the real one lacks, and can choose the wrong order."], "structure": {"cell": {"a": 4.368, "c": 10.249}, "sites": [["La", "2g", 0, 0.5, 0.2534], ["Mn", "1a", 0, 0, 0], ["Pd", "1c", 0.5, 0.5, 0.5], ["Pd", "1d", 0, 0, 0.5], ["Pd", "2g", 0, 0.5, 0.8697], ["Ge", "1b", 0.5, 0.5, 0], ["Ge", "2g", 0, 0.5, 0.6271]], "relaxed_in": "r²SCAN", "starting_structure": "a calculated one from the Alexandria database"}, "values": {"log_moment_slope_with_log_volume": 0.32, "hydrostatic_bulk_modulus_GPa": 111}, "ground_state": {"method": "r²SCAN", "program": "dft", "energy_above_hull_meV_per_atom": 40, "magnetic_order": "antiferromagnetic"}, "notes_on_the_results": {"notes": ["With 2% less and more volume (steps of 0.02 in ln V), and the shape and atoms relaxed, in the same magnetic order, the pressure changes by +2.33 and −2.12 GPa, which is a bulk modulus of 111 GPa. Each 1% of volume changes a by 0.39% and c by 0.23%.", "The integral of the spin density's size, which is 0.49 μB per atom, changes by −0.66% when squeezed and by +0.63% when stretched, so d ln m/d ln V is 0.32."]}, "run_times": {"this_property": ["r²SCAN relaxation in a fixed cell, 7 runs (20 atoms, 243 k-points, spin-polarised): from 74 s (1 step) to 4.2 min (4 steps) on 16 vCPUs, summing to 16 min."]}}